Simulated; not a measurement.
{"material": "amorphous SiO₂/largely crystalline HfO₂ with an oxide layer of Y", "family": "dipole layers between amorphous silica and largely crystalline hafnia", "design": {"dopant": "Y", "codopant": null, "share": 50}, "added_cations_1e14_per_cm2": {"Y": 7.26}, "method": "Learned potentials made this structure. NEP89 quenched the two films, and PET-MAD relaxed them, and then, with every mass set to 25 u, melted the middle of the stack at 5000 K, held it at 3200 K for 4.5 ps, cooled it to 1400 K in 9 ps and then to 100 K, and relaxed it. r²SCAN at 500 eV (PAW, Γ point, dipole correction) then relaxed it for up to 12 steps, towards 0.12 eV/Å. Atoms tagged 0 stayed where the potentials put them, and those tagged 2 moved as one body. The undoped stacks' and crystalline oxides' values were calculated beforehand in the DFT code, with the same PAW files. A threshold shift is the vacuum step of a blank, which is the same stack with a layer of HfO₂, less this stack's.", "check_against_measurements": "This method missed its check: for six elements, differences between mean shifts were 0.32 V off, where 0.25 was allowed and predicting no change gives 0.44. That supports a large change's direction, and not its size. The other quantities are unchecked. Measured with Y alone, in other stacks: −0.14 V for 0.1 nm of its oxide, and −0.22 V for 0.7 nm (Zheng et al., IEEE Transactions on Electron Devices, 2022).", "limits": "There is no silicon channel, gate metal or fixed charge, and the layer was put at the interface by hand. The potentials have no explicit long-range electrostatics. PET-MAD's energies favour large dipoles more than r²SCAN's do, so it probably exaggerates differences between layers. The slab's free faces can set its gap. The melt's height is fixed by an assumed volume for each oxide, which the added thickness mostly repeats.", "note": "This is one small glass. Its step scatters from glass to glass by 0.6 to 1.2 V, depending on the layer, so only the mean of many is a prediction. A state's shares are as the DFT code divides it among the atoms, and another division would give other shares.", "zero_of_the_shifts": "The blank only adds HfO₂ to HfO₂, which should shift nothing, yet its vacuum step lies 0.26 ± 0.05 V from that of the stack with no layer, for an unknown cause. So the zero of these shifts is unsure by about that much, and those from the blank were mostly more negative than the measured ones.", "threshold_shift_of_all_cells_V": {"mean": -0.468, "standard_error": 0.07, "cells": 128, "mean_from_the_stack_with_no_layer": -0.203}, "r2SCAN": {"vacuum_step_hafnia_less_silica_eV": -1.829, "slab_gap_eV": 3.978, "highest_filled_state_shares": {"Si": 0.01, "O": 0.96, "Hf": 0.02, "Y": 0.02}, "lowest_empty_state_shares": {"Si": 0.0, "O": 0.39, "Hf": 0.61, "Y": 0.0}, "threshold_shift_V": 0.411, "largest_force_left_eV_per_angstrom": 0.116, "dopants": {"Y": {"effective_coordination_number": 5.03, "oxygen_bond_angstrom": 2.258, "share_of_its_oxygens_on_Si": 0.55, "share_of_its_oxygens_on_Hf": 0.48}}, "Si_O_Si_bridges": 40, "oxygens_on_one_Si": 16, "O_O_bonds": 0}, "structure_from_the_learned_potentials": {"cell_angstrom": [10.5, 10.5, 29.0], "elements": "Si O O Si Si Si Si O O Si Si O Si O O O O O O Si O O Si O O O O Si O Si O Si O O O O O O Si O O O Si O Si O Si Si O Si O Si Si O O Si O O O O O O O Si O Si O O O O O O O O O Hf Hf Hf O O O Hf O Hf O Hf O Hf Hf Hf O O O Hf O O Hf Hf O O Hf Hf O O O Hf O O Hf O O Hf O O O O O Hf Hf O O Hf O O Hf O O Hf Hf O O O O O O O O O O O Hf O O O Y O O O Y O O O Y O Y O O O O Y Y Y O Y", "tags": "00011000001101010111011001100101111101110100111110001101111001001010101012121222221222212211211211212121112211121121212211221222211121121121112211111111111111111111", "positions_angstrom": [[0.76, 0.581, 5.761], [4.452, 4.374, 7.927], [8.65, 3.185, 6.65], [3.996, 5.164, 11.009], [9.738, 3.979, 10.423], [4.683, 7.5, 6.461], [5.706, 1.906, 5.854], [0.191, 9.733, 6.468], [2.17, 0.05, 5.109], [8.631, 1.666, 6.061], [6.841, 7.592, 10.494], [7.532, 9.043, 10.617], [9.533, 9.768, 7.611], [8.531, 3.532, 15.113], [4.379, 6.017, 5.848], [0.414, 4.786, 11.288], [1.183, 1.844, 6.687], [8.628, 9.566, 16.115], [10.335, 1.69, 16.443], [5.855, 0.31, 13.332], [5.341, 3.475, 5.589], [5.669, 10.194, 9.228], [7.096, 5.135, 11.913], [3.704, 10.429, 7.364], [3.813, 7.754, 7.817], [2.848, 0.537, 15.355], [8.29, 4.332, 11.154], [9.352, 4.511, 7.254], [2.787, 3.875, 5.95], [1.338, 5.706, 12.331], [4.206, 8.718, 5.47], [7.345, 4.698, 15.03], [10.057, 2.39, 10.318], [6.95, 4.697, 13.434], [7.59, 6.223, 15.473], [7.858, 1.047, 9.932], [7.197, 1.58, 5.311], [2.937, 8.707, 10.285], [3.576, 3.323, 8.96], [7.4, 6.763, 11.785], [8.646, 0.603, 7.304], [5.588, 5.08, 11.294], [1.56, 3.396, 6.898], [2.054, 3.38, 8.443], [3.834, 7.696, 9.473], [3.596, 3.72, 10.507], [9.471, 0.868, 10.212], [1.703, 0.599, 14.192], [10.065, 10.254, 9.1], [7.62, 7.162, 7.609], [9.89, 1.242, 5.068], [4.726, 0.668, 8.394], [6.765, 10.476, 10.406], [2.078, 10.087, 12.938], [8.622, 8.436, 7.606], [9.994, 9.073, 15.387], [7.248, 6.814, 9.139], [3.914, 1.753, 9.227], [3.032, 5.557, 12.261], [9.582, 4.357, 8.85], [0.354, 4.46, 6.619], [7.336, 0.101, 14.004], [4.675, 0.869, 5.134], [4.265, 4.461, 6.303], [9.402, 8.189, 14.146], [3.661, 10.243, 5.739], [3.535, 6.134, 9.8], [8.454, 5.859, 7.025], [1.204, 7.293, 12.073], [5.608, 1.663, 7.471], [9.683, 0.213, 11.632], [6.298, 7.531, 6.722], [4.75, 4.889, 20.212], [6.483, 1.478, 23.93], [4.838, 8.528, 20.264], [5.044, 1.477, 22.404], [5.744, 1.412, 18.404], [10.3, 4.972, 22.4], [6.157, 10.226, 22.117], [8.927, 4.971, 23.868], [3.631, 6.732, 21.924], [10.295, 1.477, 22.401], [5.143, 6.78, 18.379], [5.042, 8.478, 22.41], [3.629, 10.23, 21.921], [7.63, 10.226, 23.502], [8.889, 3.217, 21.916], [3.614, 6.734, 19.705], [7.633, 6.725, 23.502], [7.633, 3.222, 23.5], [2.1, 1.449, 20.013], [2.567, 7.216, 17.538], [3.671, 8.482, 23.882], [0.732, 4.802, 18.421], [7.739, 8.169, 19.342], [8.883, 6.727, 21.917], [3.218, 10.265, 19.818], [8.805, 10.04, 19.81], [1.231, 8.477, 23.929], [10.1, 4.928, 20.326], [2.38, 6.727, 23.506], [8.657, 3.397, 19.847], [6.166, 3.225, 22.108], [1.872, 3.091, 18.159], [5.958, 0.418, 11.702], [3.284, 3.192, 19.73], [0.916, 3.225, 22.109], [6.488, 4.973, 23.93], [0.597, 1.441, 18.265], [7.083, 10.5, 18.934], [0.676, 5.122, 16.484], [2.382, 3.225, 23.503], [6.113, 1.384, 16.477], [2.304, 8.391, 19.881], [0.909, 6.727, 22.116], [9.855, 3.332, 18.323], [0.907, 10.228, 22.115], [8.966, 6.699, 19.857], [2.378, 10.228, 23.506], [8.923, 8.477, 23.872], [2.318, 5.126, 19.651], [2.197, 6.158, 15.585], [3.673, 1.477, 23.878], [3.638, 3.223, 21.92], [5.98, 8.645, 18.487], [6.158, 6.728, 22.118], [1.236, 4.974, 23.929], [10.294, 8.478, 22.402], [5.049, 4.974, 22.405], [10.334, 6.71, 18.428], [1.024, 5.36, 13.888], [10.109, 8.482, 20.317], [8.879, 10.228, 21.915], [7.722, 5.226, 19.374], [4.679, 1.474, 20.242], [6.483, 8.476, 23.932], [2.006, 10.262, 18.041], [9.689, 1.46, 20.107], [1.23, 1.48, 23.93], [10.052, 10.077, 18.318], [0.933, 8.463, 18.321], [3.29, 4.611, 15.563], [3.676, 4.976, 23.874], [8.923, 1.472, 23.875], [7.161, 8.322, 14.83], [5.108, 1.62, 13.839], [1.379, 2.127, 13.892], [5.168, 9.319, 13.628], [0.039, 9.081, 12.493], [3.077, 7.705, 14.641], [6.123, 4.128, 15.957], [5.772, 8.656, 16.499], [3.388, 8.432, 12.477], [0.235, 10.306, 14.548], [8.141, 1.256, 15.675], [4.474, 3.044, 18.06], [5.238, 7.805, 10.457], [7.063, 2.811, 18.886], [0.642, 8.364, 16.264], [0.242, 3.499, 15.086], [4.399, 2.698, 15.518], [3.585, 9.182, 16.203], [4.53, 10.162, 18.239], [5.968, 4.762, 18.138]]}, "structure_after_r2SCAN": {"cell_angstrom": [10.5, 10.5, 29.0], "elements": "Si O O Si Si Si Si O O Si Si O Si O O O O O O Si O O Si O O O O Si O Si O Si O O O O O O Si O O O Si O Si O Si Si O Si O Si Si O O Si O O O O O O O Si O Si O O O O O O O O O Hf Hf Hf O O O Hf O Hf O Hf O Hf Hf Hf O O O Hf O O Hf Hf O O Hf Hf O O O Hf O O Hf O O Hf O O O O O Hf Hf O O Hf O O Hf O O Hf Hf O O O O O O O O O O O Hf O O O Y O O O Y O O O Y O Y O O O O Y Y Y O Y", "tags": "00011000001101010111011001100101111101110100111110001101111001001010101012121222221222212211211211212121112211121121212211221222211121121121112211111111111111111111", "positions_angstrom": [[0.76, 0.581, 5.761], [4.452, 4.374, 7.927], [8.65, 3.185, 6.65], [3.924, 5.12, 10.963], [9.684, 3.912, 10.393], [4.683, 7.5, 6.461], [5.706, 1.906, 5.854], [0.191, 9.733, 6.468], [2.17, 0.05, 5.109], [8.631, 1.666, 6.061], [6.777, 7.506, 10.501], [7.485, 8.949, 10.667], [9.533, 9.768, 7.611], [8.343, 3.276, 14.966], [4.379, 6.017, 5.848], [0.378, 4.668, 11.249], [1.183, 1.844, 6.687], [8.433, 9.339, 15.996], [10.099, 1.372, 16.331], [5.685, 0.103, 13.269], [5.341, 3.475, 5.589], [5.665, 10.135, 9.169], [6.992, 5.007, 11.861], [3.704, 10.429, 7.364], [3.813, 7.754, 7.817], [2.722, 0.256, 15.341], [8.238, 4.251, 11.137], [9.352, 4.511, 7.254], [2.787, 3.875, 5.95], [1.269, 5.567, 12.306], [4.206, 8.718, 5.47], [7.14, 4.429, 14.929], [9.997, 2.334, 10.262], [6.723, 4.462, 13.332], [7.4, 5.956, 15.349], [7.812, 0.953, 9.98], [7.197, 1.58, 5.311], [2.854, 8.637, 10.274], [3.572, 3.305, 8.953], [7.282, 6.646, 11.803], [8.646, 0.603, 7.304], [5.53, 5.006, 11.143], [1.56, 3.396, 6.898], [2.054, 3.38, 8.443], [3.778, 7.66, 9.458], [3.488, 3.679, 10.507], [9.429, 0.811, 10.231], [1.596, 0.339, 14.164], [10.036, 10.208, 9.122], [7.62, 7.162, 7.609], [9.89, 1.242, 5.068], [4.726, 0.668, 8.394], [6.709, 10.374, 10.4], [1.951, 9.885, 12.879], [8.622, 8.436, 7.606], [9.794, 8.823, 15.277], [7.24, 6.787, 9.134], [3.932, 1.746, 9.243], [2.981, 5.522, 12.234], [9.582, 4.357, 8.85], [0.354, 4.46, 6.619], [7.16, -0.101, 13.934], [4.675, 0.869, 5.134], [4.265, 4.461, 6.303], [9.194, 8.015, 13.991], [3.661, 10.243, 5.739], [3.451, 6.097, 9.77], [8.454, 5.859, 7.025], [1.081, 7.144, 12.066], [5.608, 1.663, 7.471], [9.67, 0.212, 11.672], [6.298, 7.531, 6.722], [4.426, 4.447, 20.144], [6.126, 1.031, 23.854], [4.527, 8.085, 20.201], [4.688, 1.03, 22.329], [5.444, 0.98, 18.343], [9.943, 4.525, 22.324], [5.8, 9.779, 22.042], [8.571, 4.524, 23.793], [3.274, 6.285, 21.849], [9.938, 1.029, 22.326], [4.859, 6.355, 18.322], [4.685, 8.031, 22.334], [3.272, 9.783, 21.846], [7.273, 9.778, 23.427], [8.532, 2.77, 21.841], [3.305, 6.33, 19.619], [7.276, 6.277, 23.427], [7.276, 2.774, 23.425], [1.78, 1.027, 19.934], [2.333, 6.903, 17.46], [3.315, 8.035, 23.806], [0.436, 4.368, 18.325], [7.484, 7.735, 19.199], [8.526, 6.28, 21.842], [2.899, 9.852, 19.743], [8.519, 9.612, 19.727], [0.874, 8.03, 23.854], [9.8, 4.492, 20.248], [2.023, 6.28, 23.431], [8.361, 2.962, 19.764], [5.809, 2.778, 22.033], [1.588, 2.669, 18.087], [5.819, 0.272, 11.652], [2.983, 2.776, 19.65], [0.56, 2.777, 22.034], [6.132, 4.526, 23.854], [0.31, 1.029, 18.158], [6.759, 10.072, 18.944], [0.537, 4.728, 16.401], [2.025, 2.777, 23.428], [5.836, 0.999, 16.429], [1.984, 7.978, 19.801], [0.552, 6.279, 22.041], [9.548, 2.906, 18.23], [0.55, 9.78, 22.04], [8.691, 6.266, 19.761], [2.021, 9.781, 23.43], [8.567, 8.03, 23.797], [2.017, 4.724, 19.536], [2.051, 5.861, 15.556], [3.316, 1.03, 23.803], [3.281, 2.776, 21.845], [5.703, 8.212, 18.43], [5.801, 6.28, 22.043], [0.879, 4.527, 23.854], [9.937, 8.03, 22.326], [4.692, 4.527, 22.33], [10.079, 6.286, 18.346], [0.954, 5.102, 13.829], [9.792, 8.048, 20.248], [8.522, 9.78, 21.84], [7.442, 4.798, 19.269], [4.348, 1.042, 20.169], [6.127, 8.029, 23.857], [1.727, 9.864, 17.945], [9.383, 1.032, 20.042], [0.874, 1.033, 23.855], [9.767, 9.674, 18.236], [0.647, 8.063, 18.208], [3.239, 4.395, 15.6], [3.32, 4.528, 23.799], [8.566, 1.024, 23.8], [6.972, 8.07, 14.745], [4.916, 1.396, 13.784], [1.348, 1.894, 13.918], [5.017, 9.103, 13.565], [-0.116, 8.927, 12.389], [2.877, 7.439, 14.601], [5.987, 3.776, 15.894], [5.576, 8.29, 16.445], [3.24, 8.22, 12.442], [0.148, 10.019, 14.508], [7.875, 1.032, 15.622], [4.182, 2.619, 17.985], [5.179, 7.74, 10.44], [6.749, 2.378, 18.85], [0.341, 7.988, 16.168], [0.032, 3.216, 14.94], [4.142, 2.376, 15.47], [3.408, 8.879, 16.15], [4.243, 9.726, 18.187], [5.671, 4.339, 18.068]]}, "run_times": ["melt and quench of 2 cells with the learned potential PET-MAD, 64 runs (164 atoms): 2,638 to 8,267 s each on 4 vCPUs (AMD EPYC, Intel Xeon).", "r²SCAN relaxation, 128 runs (164 atoms): 107 to 719 s each on 16 vCPUs (AMD EPYC, Intel Xeon).", "HSE06 single point, 4 runs (164 atoms): 399 to 619 s each on 16 vCPUs (AMD EPYC, Intel Xeon)."]}